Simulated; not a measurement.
{"formula": "BaCo4Sn6", "space_group": "I-42m", "property": "a calculation that gave no result", "of": {"calculation": "magnetocrystalline anisotropy", "settings": {"functional": "r2SCAN", "self-consistent": false}}, "method": {"name": "magnetocrystalline anisotropy, for the crystal as relaxed in r²SCAN", "program": "dft"}, "notes": ["The remaining notes are on the crystal's structure and ground state.", "r²SCAN puts the magnetic metals Cr, Fe and Co too low in energy beside many of their compounds, so one that has been made can seem unstable, most of all where that element is among its competing phases. r²SCAN puts grey tin, the reference for Sn, about 0.1 eV per atom too far below white tin, the metal (against the real difference in Mehl et al., arXiv:2010.07168). So a metal's formation energy can be about 0.1 eV too high for each Sn atom, as our fit to measured intermetallics also finds, with a wide scatter. That changes its energy above the hull only where elemental Sn is a competing phase.", "r²SCAN can give a metal moments that are too large, or that the real one lacks, and can choose the wrong order."], "structure": {"cell": {"a": 6.846, "c": 9.353}, "sites": [["Ba", "2a", 0, 0, 0], ["Co", "8i", 0.1554, 0.1554, 0.4149], ["Sn", "4c", 0, 0.5, 0], ["Sn", "8i", 0.1885, 0.1885, 0.6986]], "relaxed_in": "r²SCAN", "starting_structure": "a calculated one from the Open Quantum Materials Database"}, "ground_state": {"method": "r²SCAN", "program": "dft", "energy_above_hull_meV_per_atom": 142, "magnetic_order": "ferromagnetic"}, "notes_on_the_results": {"notes": ["The anisotropy is not settled, since the spins' response to spin–orbit coupling comes out unstable. An unstable response may be the method's fault, or the calculated collinear order may be no minimum."]}, "run_times": {"this_calculation": ["r²SCAN single point with force-theorem magnetic anisotropy, stopped by an error, 3 runs (11 atoms, 6×6×6 k-mesh, spin-polarised): 1.9 to 2.8 min each on 16 vCPUs (Intel Xeon), summing to 7.0 min."]}}